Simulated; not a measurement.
{"formula": "CsRbFe2Se4", "space_group": "C2", "property": "effective masses", "method": {"name": "r²SCAN+rVV10 without spin–orbit coupling or phonons, as the bare bands' conductivity masses, averaged over each edge's carriers at 300 K", "program": "The DFT code and BoltzTraP2 26.3.1"}, "notes": ["A carrier's mass is the harmonic mean over directions.", "The distance to the next band is the least at one k-point, among the states within 0.1 eV of the edge.", "A density-of-states mass is that of one band with both spins which would hold as many carriers.", "The moments are held in their order, which a real crystal may have lost at 300 K. Another order, even of nearly the same energy, can halve or double a heavy mass.", "Coordinates of k are in the reciprocal axes of the conventional cell.", "The remaining notes are on the crystal's structure and ground state.", "Without a U, the gap in r²SCAN+rVV10 of a compound with moments on an open d shell can be several times too narrow.", "r²SCAN+rVV10 can choose the wrong magnetic order, or give one to a crystal that really has none."], "caution": "Some of these results are doubtful; see the notes after them.", "values": {"electron_mass_mₑ": 4.7, "electron_masses_by_direction_mₑ": {"at 2° from c": 2.1, "at 2° from the normal to the bc plane": 9.6, "along b": 15}, "electron_density_of_states_mass_mₑ": 4.6, "effective_density_of_conduction_states_at_300_K_per_cm3": 2.5e+20, "conduction_bottom_at": "zone-boundary point k = (0, 1, 0)", "distance_to_the_next_conduction_band_of_its_spin_eV": 0.02, "distance_to_the_conduction_bottom_of_the_other_spin_eV": 0.0, "hole_mass_mₑ": 1.1, "hole_masses_by_direction_mₑ": {"at 12° from c": 0.63, "along b": 1.1, "at 12° from the normal to the bc plane": 4.2}, "hole_density_of_states_mass_mₑ": 1.2, "effective_density_of_valence_states_at_300_K_per_cm3": 3.3e+19, "valence_top_at": "zone-boundary point k = (0, 0, 0.5)", "distance_to_the_next_valence_band_of_its_spin_eV": 0.17, "distance_to_the_valence_top_of_the_other_spin_eV": 0.03}, "structure": {"cell": {"a": 7.516, "b": 12.268, "c": 5.718, "beta": 112.31}, "sites": [["Cs", "2a", 0, 0, 0], ["Rb", "2b", 0, 0.7161, 0.5], ["Fe", "2a", 0, 0.357, 0], ["Fe", "2b", 0, 0.3534, 0.5], ["Se", "4c", 0.1881, 0.4646, 0.3468], ["Se", "4c", 0.1944, 0.2484, 0.8495]], "relaxed_in": "r²SCAN+rVV10", "starting_structure": "a calculated one from the Open Quantum Materials Database"}, "ground_state": {"method": "r²SCAN+rVV10", "program": "dft", "energy_above_hull_meV_per_atom": 4, "magnetic_order": "ferrimagnetic"}, "notes_on_the_results": {"notes": ["HSE06 puts the conduction bottom at zone-boundary point k = (0.5, 0.5, 0), so the electrons' masses may differ from these.", "The gap of these bands, 1.11 eV, is well under HSE06's, 2.08, but HSE06 can overstate the gaps of such compounds, so either may be the nearer.", "The remaining notes are on the crystal's structure and ground state.", "Its opposed Fe moments are equal, as in an antiferromagnet, and it counts as ferrimagnetic only because no symmetry relates their sites."], "on_the_method": {"known_error": "We have no test on magnets or on bands as narrow as its electrons', whose masses depend strongly on the functional, and whose real carriers often hop as small polarons."}}, "run_times": {"this_property": ["r²SCAN+rVV10 single point with band energies, 6 runs (8 atoms, 150 k-points, spin-polarised): from 10 s (bands at 1 k-point) to 82 s (bands at 320 k-points) on 16 vCPUs, summing to 3.9 min.", "BoltzTraP2, band interpolation and Boltzmann transport (8 atoms, 13 bands, 590 irreducible k-points): 8 s on 4 vCPUs (Intel Xeon).", "Together these used 63 vCPU-minutes."]}}